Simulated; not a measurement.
{"formula": "Y2IrCu", "space_group": "P2_1/m", "property": "relaxed structure and formation energy", "method": {"name": "r²SCAN", "program": "our DFT code", "known_error": "On alloys and other crystals with few anions or none in our tests, it missed measured formation enthalpies by 0.05 eV per atom and volumes by 1.5% on average. Its competing phases and elements may have used one too. Put on one zero, their energies agreed within 0.13 meV per atom in nine of ten, but about one magnetic run in fifty ended in another state."}, "notes": ["A learned potential took the relaxation's first steps, and DFT finished it. No distortion of lower symmetry was looked for, except any that an order of spins or orbitals brings, so the crystal may be unstable against one.", "The values with spin–orbit coupling rest on a further run, with no atom moved. All the others leave it out. In our tests on six compounds, our DFT code and VASP differed by 0.01 eV per atom on average in the coupling's effect on the formation energy.", "The hull is built from a list of measured and predicted phases of these elements, in the same method. Most of those were relaxed by a learned potential and then loosely by DFT, which in a few left the potential's cell as it was.", "In our tests the cohesive energies of 22 transition metals missed by 0.4 eV per atom on average, and a compound carries its elements' errors in proportion.", "The states at the Fermi level are averaged over about 0.1 eV.", "A label such as Y1 counts that element's sites, in the structure's order.", "The formation energy is relative to hcp Y (ferromagnetic in r²SCAN, unlike the real metal; the moments lower it by about 40 meV per atom), fcc Ir and fcc Cu."], "caution": "Some of these results are doubtful; see the notes after them.", "structure": {"cell": {"a": 5.594, "b": 4.244, "c": 7.728, "beta": 110.58}, "sites": [["Y", "2e", 0.2159, 0.25, 0.4372], ["Y", "2e", 0.2256, 0.25, 0.9239], ["Ir", "2e", 0.6461, 0.25, 0.2841], ["Cu", "2e", 0.6518, 0.25, 0.7887]], "relaxed_in": "r²SCAN", "before_relaxation": {"source": "a calculated one from the Alexandria database", "space_group": "P2_1/m", "cell": {"a": 5.602, "b": 4.301, "c": 7.723, "beta": 110.47}, "sites": [["Y", "2e", 0.2145, 0.25, 0.4361], ["Y", "2e", 0.2267, 0.25, 0.9241], ["Ir", "2e", 0.6464, 0.25, 0.2849], ["Cu", "2e", 0.655, 0.25, 0.7881]]}}, "values": {"formation_energy_eV_per_atom": -0.637, "energy_above_hull_meV_per_atom": 0, "cohesive_energy_eV_per_atom": 5.45, "band_gap_eV": 0.0, "states_at_fermi_level_per_eV_per_atom": 0.77, "unenhanced_sommerfeld_coefficient_mJ_per_K2_per_mol_of_atoms": 1.82, "density_g_per_cm3": 8.39, "volume_Å3_per_atom": 21.47, "magnetic_order": "none", "formation_energy_with_spin_orbit_eV_per_atom": -0.627, "band_gap_with_spin_orbit_eV": 0.0, "states_at_fermi_level_with_spin_orbit_per_eV_per_atom": 0.76, "dimensions_of_bonding": 3, "is_polar": false, "nearest_neighbours_Å": {"Ir–Cu": 2.63, "Y–Ir": 2.9}, "neighbours": {"Y1": "4 Ir (2 at 2.93, 1 at 2.98 and 1 at 3.03 Å), 3 Cu (1 at 2.94 and 2 at 3.00 Å) and 7 Y at 3.60 to 3.74 Å", "Y2": "3 Ir (2 at 2.90 and 1 at 2.95 Å), 4 Cu (1 at 2.92, 2 at 2.97 and 1 at 3.01 Å) and 7 Y at 3.57 to 3.79 Å", "Ir": "2 Cu at 2.63 Å (107° apart) and 7 Y at 2.90 to 3.03 Å", "Cu": "2 Ir at 2.63 Å (107° apart) and 7 Y at 2.92 to 3.01 Å"}, "lowest_mixture_of_other_formulas": [{"formula": "Y5Ir3", "space_group": "P4/ncc", "share_of_atoms": 0.667, "formation_energy_eV_per_atom": -0.832, "structure_is_from": "the Materials Project"}, {"formula": "YCu2", "space_group": "Imma", "share_of_atoms": 0.167, "formation_energy_eV_per_atom": -0.244, "structure_is_from": "the Materials Project"}, {"formula": "YCu5", "space_group": "P6/mmm", "share_of_atoms": 0.167, "formation_energy_eV_per_atom": -0.194, "structure_is_from": "the Materials Project"}], "energy_above_that_mixture_meV_per_atom": -10}, "notes_on_the_results": {"notes": ["Learned potentials relaxed some other structures of this formula and put them higher, and DFT didn't calculate them, so one may still be lower. The nearest is in space group Fm-3m, and is estimated to lie about 25 meV per atom higher.", "The relaxed crystal is itself among the listed phases, one from Alexandria.", "No lower state came from starting with parallel or opposed spins."]}, "run_times": {"relaxation_and_ground_state": ["The learned potential PET-MAD, first guess at the structure, which DFT may not use (8 atoms): 18 s on 4 vCPUs (AMD EPYC).", "Our DFT code, r²SCAN single point, 10 runs (8 atoms): from 14 s (240 k-points, light settings) to 47 s (210 k-points, spin-polarised, light settings) on 4 vCPUs (AMD EPYC), summing to 4.3 min.", "Our DFT code, r²SCAN single point, 3 runs: from 11 s (8 atoms, 560 k-points) to 21 s (16 atoms, 120 k-points, spin-polarised, light settings) on 16 vCPUs (AMD EPYC), summing to 51 s.", "Our DFT code, r²SCAN relaxation, 2 runs (8 atoms): 20 s (240 k-points, 6 steps) and 23 s (560 k-points, 5 steps) on 16 vCPUs (AMD EPYC).", "Our DFT code, r²SCAN single point with band energies (8 atoms, 270 k-points, bands at 378 k-points): 15 s on 16 vCPUs (AMD EPYC).", "Our DFT code, r²SCAN single point with density of states (8 atoms, 120 k-points, 960-point k-mesh for the density of states): 13 s on 16 vCPUs (AMD EPYC).", "Our DFT code, r²SCAN+SOC single point with density of states (8 atoms, 120 k-points, 960-point k-mesh for the density of states): 44 s on 16 vCPUs (AMD EPYC).", "Together these used 63 vCPU-minutes."]}}